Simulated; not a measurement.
{"formula": "C13H18N2O5", "space_group": "P2_1", "property": "Bader charges", "method": {"name": "r²SCAN+rVV10, with Bader's analysis of the density", "program": "our DFT code", "known_error": "In our tests on over 100 crystals, our DFT code's and VASP's mean charges of an element differed by 0.01 e in the median, and by about 0.3 e at most, in perchlorates, where our DFT code's match a calculation with all the electrons."}, "notes": ["Sites are numbered by element in the order of the structure's list, and are given only where an element's atoms differ by 0.05 e or more.", "A Bader charge is not an oxidation state: in a salt it's usually smaller, and in an alloy it also counts how the atoms share the space.", "Our own script averages the atoms' charges, and gives any maximum of the density on a bond between two like atoms of a non-metal or metalloid to those atoms.", "The remaining notes are on the crystal's structure and ground state.", "In a crystal of molecules, the gap in r²SCAN+rVV10 was typically 35 to 45% narrower than by G₀W₀ in our tests."], "structure": {"cell": {"a": 6.783, "b": 10.332, "c": 9.457, "beta": 105.36}, "sites": [["C", "2a", -0.0128, 0, 0.4674], ["C", "2a", 0.0794, 0.4894, 0.1621], ["C", "2a", 0.1155, 0.8804, 0.508], ["C", "2a", 0.1612, 0.5792, 0.9405], ["C", "2a", 0.2722, 0.3604, 0.0368], ["C", "2a", 0.3076, 0.7446, 0.3974], ["C", "2a", 0.341, 0.9114, 0.574], ["C", "2a", 0.3568, 0.2317, 0.8438], ["C", "2a", 0.3492, 0.8956, 0.1941], ["C", "2a", 0.3917, 0.3442, 0.9269], ["C", "2a", 0.3998, 0.7825, 0.2754], ["C", "2a", 0.4447, 0.7857, 0.5473], ["C", "2a", 0.4562, 0.9274, 0.0925], ["H", "2a", 0.0048, 0.616, 0.913], ["H", "2a", 0.0204, 0.0641, 0.5639], ["H", "2a", 0.0358, 0.0514, 0.3803], ["H", "2a", 0.0711, 0.9431, 0.8652], ["H", "2a", 0.0616, 0.5926, 0.1787], ["H", "2a", 0.0587, 0.8219, 0.5861], ["H", "2a", 0.172, 0.4461, 0.2631], ["H", "2a", 0.1963, 0.545, 0.8412], ["H", "2a", 0.2632, 0.6596, 0.9862], ["H", "2a", 0.2427, 0.1629, 0.8578], ["H", "2a", 0.2297, 0.9575, 0.2123], ["H", "2a", 0.3018, 0.5445, 0.6094], ["H", "2a", 0.2913, 0.6391, 0.3965], ["H", "2a", 0.3862, 0.9884, 0.5081], ["H", "2a", 0.397, 0.3007, 0.456], ["H", "2a", 0.4212, 1.0159, 0.0294], ["H", "2a", 0.4226, 0.0397, 0.7255], ["H", "2a", 0.4669, 0.2156, 0.2545], ["O", "2a", 0.1127, 0.805, 0.3799], ["O", "2a", 0.222, 0.4659, 0.5782], ["O", "2a", 0.2568, 0.2667, 0.1163], ["O", "2a", 0.3878, 0.9463, 0.7221], ["O", "2a", 0.4337, 0.6908, 0.6535], ["N", "2a", 0.1811, 0.4738, 0.0458], ["N", "2a", 0.4572, 0.2012, 0.7458]], "relaxed_in": "r²SCAN+rVV10", "starting_structure": "a measured one from the Crystallography Open Database"}, "values": {"mean_charges_e": {"C": 0.45, "H": 0.15, "O": -1.19, "N": -1.31}, "charges_of_unlike_sites_e": {"C1": 0.54, "C2": 0.33, "C3": 0.49, "C4": 0.31, "C5": 1.53, "C6": 0.5, "C7": 0.58, "C8": 0.59, "C9": -0.01, "C10": -0.01, "C11": 0.55, "C12": 0.52, "C13": -0.01, "H1": 0.08, "H2": 0.02, "H3": 0.0, "H4": 0.06, "H5": 0.03, "H6": 0.03, "H7": 0.07, "H8": 0.07, "H9": 0.04, "H10": 0.07, "H11": 0.09, "H12": 0.62, "H13": 0.05, "H14": 0.02, "H15": 0.07, "H16": 0.08, "H17": 0.62, "H18": 0.64, "O1": -1.1, "O2": -1.19, "O3": -1.25, "O4": -1.2, "O5": -1.2, "N1": -1.28, "N2": -1.34}, "mean_basin_volumes_Å3": {"C": 8.0, "H": 5.6, "O": 16.1, "N": 13.0}}, "ground_state": {"method": "r²SCAN+rVV10", "program": "our DFT code", "energy_above_hull_meV_per_atom": 205, "magnetic_order": "none"}, "notes_on_the_results": {"notes": ["The basins leave out 3% of the cell, where the density is under 0.001 electrons per bohr³.", "The remaining notes are on the crystal's structure and ground state.", "Its volume ends 5% smaller than in the measured structure from which it began. The calculation leaves out thermal and zero-point expansion."]}, "run_times": {"this_property": ["Our DFT code, r²SCAN+rVV10 single point with Bader charges (76 atoms, 60 k-points): 46 s on 16 vCPUs (Intel Xeon)."]}}